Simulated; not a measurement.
{"formula": "Co2FeSi", "space_group": "Fm-3m", "property": "vacancy", "of": {"defect": "Co vacancy", "charge": 0}, "method": {"name": "r²SCAN supercell, relaxed in a fixed cell", "program": "dft", "known_error": "In 25 pure metals the vacancy's energy was 0.3 eV from the measured one on average and up to 1.1 eV off; no alloy or metallic compound was checked, and of magnetic compounds only two oxides, whose O vacancies were 0.3 and 0.9 eV too high."}, "notes": ["It is in a ferromagnetic supercell of 64 atoms that repeats every 9.7 Å.", "In the compound the chemical potential of Co is at most its element's, and wherever it is lower, the vacancy costs less by as much.", "The remaining notes are on the crystal's structure and ground state.", "r²SCAN can give a metal moments that are too large, or that the real one lacks, and can choose the wrong order."], "values": {"formation_energy_with_its_atom_put_in_its_element_eV": 1.11, "the_same_with_no_atom_moved_eV": 1.42, "element_as": "ferromagnetic fcc Co (space group Fm-3m, lower in r²SCAN than its usual form)", "change_of_net_moment_muB": -2.7}, "structure": {"cell": {"a": 5.6}, "sites": [["Co", "8c", 0.25, 0.25, 0.25], ["Fe", "4a", 0, 0, 0], ["Si", "4b", 0.5, 0.5, 0.5]], "relaxed_in": "r²SCAN", "starting_structure": "a calculated one from the Materials Project"}, "ground_state": {"method": "r²SCAN", "program": "dft", "energy_above_hull_meV_per_atom": 0, "magnetic_order": "ferromagnetic"}, "notes_on_the_results": {"notes": ["Relaxing moves the nearest atoms: 4 Fe by 0.12 Å inwards on average; 4 Si by 0.03 Å inwards on average; 6 Co by 0.02 Å outwards on average.", "A learned potential (PET-OMat) gave DFT its first guess. It also pushed the atoms around this vacancy to look for other minima, and the lowest that it reached in that way led DFT to a higher form. Also relaxed: the same site from a pushed guess, 1.34 eV higher (its largest move is Fe's 0.75 Å and its shortest new contact is Fe–Fe at 2.74 Å)."]}, "run_times": {"this_property": ["The learned potential PET-OMat, relaxations of a supercell with a vacancy (63 atoms, 1 defect position): 25 s on 16 vCPUs (Intel Xeon).", "r²SCAN relaxation in a fixed cell, 3 runs (3×3×3 k-mesh, spin-polarised): from 3.6 min (63 atoms, 4 steps) to 7.4 min (64 atoms, 4 steps) on 16 vCPUs, summing to 16 min.", "r²SCAN single point, 2 runs (4 atoms, spin-polarised): 4 s (432 k-points) and 10 s (3,456 k-points) on 4 vCPUs (AMD EPYC).", "r²SCAN single point, 2 runs (63 atoms, spin-polarised): 3.5 min (3×3×3 k-mesh) and 5.4 min (6×6×6 k-mesh) on 16 vCPUs.", "Together these used 6.8 vCPU-hours.", "Its runs, timed or not, include those on the perfect crystal, but not any shared ones behind its element's energy."]}}